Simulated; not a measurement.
{"formula": "Ag2Cu(SeO3)2", "space_group": "C2/m", "property": "electric field gradients and quadrupole couplings", "method": {"name": "r²SCAN+U+rVV10 (U = 3 eV on Cu)", "program": "dft", "known_error": "In our tests on 74 crystals, none a known magnet or with a U, 83 quadrupole couplings lay typically 10% from the measured ones, but small ones can be far off, and in four salts with nearly degenerate d orbitals Fe's Mössbauer splittings were mostly 1.6 to 3 times too large."}, "notes": ["The gradients are for atoms at rest. Vzz is the tensor's principal value of largest size. A coupling is the size of eQVzz/h, for the isotope's tabulated quadrupole moment Q (Stone, IAEA, INDC(NDS)-0833, 2021). A site's number counts its element's sites in the structure's order.", "The gradients are those of the magnetic state, whose order, uneven filling of the orbitals or slight distortion can give a site a gradient or an asymmetry that the structure's symmetry forbids. Where it makes a site's atoms differ, the largest is given. An NQR line leaves out the hyperfine field of that order, which would split it.", "The remaining notes are on the crystal's structure and ground state.", "In our tests on ten oxides and oxychlorides of divalent Cu, the gap in r²SCAN with a U missed measured ones by 0.4 eV on average, and was from 1.0 too narrow to 0.4 too wide.", "r²SCAN+U+rVV10 can choose the wrong magnetic order, or give one to a crystal that really has none.", "Where Cu is beyond divalent, the gap and the moments can be false: r²SCAN with a U gave both to LaCuO₃, whose films are paramagnetic metals (Wang et al., arXiv:2504.07369, 2025)."], "caution": "The crystal's structure or ground state is in some doubt; see the notes after the results.", "structure": {"cell": {"a": 11.225, "b": 5.227, "c": 7.73, "beta": 134.52}, "sites": [["Ag", "4i", 0.3914, 0, 0.2328], ["Cu", "2a", 0, 0, 0], ["Se", "4i", 0.2494, 0, 0.6801], ["O", "4i", 0.3512, 0, 0.5966], ["O", "8j", 0.1693, 0.2511, 0.1145]], "relaxed_in": "r²SCAN+U+rVV10 (U = 3 eV on Cu)", "starting_structure": "a calculated one from the Alexandria database"}, "values": {"sites": {"Ag": {"Vzz_1e21_V_per_m2": -11.1, "asymmetry": 0.29}, "Cu": {"Vzz_1e21_V_per_m2": -7.26, "asymmetry": 0.03, "Vzz_axis": "at 89° to its shortest bond (to O)", "isotope": "63Cu", "quadrupole_coupling_size_MHz": 38.6, "highest_NQR_line_MHz": 19.3}, "Se": {"Vzz_1e21_V_per_m2": -34.7, "asymmetry": 0.11}, "O1": {"Vzz_1e21_V_per_m2": 15.2, "asymmetry": 0.02, "isotope": "17O", "quadrupole_coupling_size_MHz": 9.44, "highest_NQR_line_MHz": 2.83}, "O2": {"Vzz_1e21_V_per_m2": 13.1, "asymmetry": 0.49, "isotope": "17O", "quadrupole_coupling_size_MHz": 8.1, "highest_NQR_line_MHz": 2.33}}}, "ground_state": {"method": "r²SCAN+U+rVV10", "program": "dft", "energy_above_hull_meV_per_atom": 63, "magnetic_order": "ferromagnetic", "kind_of_order_is_decided_in_this_method": false}, "notes_on_the_results": {"notes": ["By Löwdin's projections, Cu's d orbitals hold 9.29 electrons, and dxy + dx²−y² − (dxz + dyz)/2 − dz² is −0.60, with z along the axis of Vzz. These counts move charge from anions to cations, so they compare only between sites with like neighbours, and to about 0.03 electron. A positive imbalance makes Vzz more positive, but uneven p orbitals, which aren't counted, often outweigh it.", "The remaining notes are on the crystal's structure and ground state.", "The crystal's strongest bonds, judged by their lengths, formed layers before its relaxation, and now form a three-dimensional network.", "The magnetic order is undecided, since the lowest states are too close to rank with confidence.", "The gap depends on the order: in r²SCAN+U+rVV10 and on the same k-points, another state, with opposed spins and no net moment, has a gap that is 0.09 eV wider.", "The electrons with a U may settle in several states, and this is the lowest that a search found in this cell."]}, "run_times": {"this_property": ["r²SCAN+U+rVV10 single point with electric field gradients (11 atoms, 256 k-points, spin-polarised): 27 s on 16 vCPUs (AMD EPYC).", "r²SCAN+U+rVV10 single point (11 atoms, 256 k-points, spin-polarised): 35 s on 16 vCPUs (AMD EPYC).", "Together these used 17 vCPU-minutes."]}}